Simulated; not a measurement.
{"formula": "Ra2H2Te", "space_group": "I4/mmm", "property": "lattice thermal conductivity", "of": {"temperature_K": 600}, "method": {"name": "the phonons' Boltzmann equation with three-phonon, four-phonon and isotope scattering, and wave-like tunnelling between branches, on forces from r²SCAN+rVV10", "program": "The DFT code, phono3py 4.13 and FourPhonon 1.3, with our own scripts for the force constants", "known_error": "In our tests near 300 K, some in PBEsol, crystals that were too anharmonic for this method or had imaginary modes came out at 0.3 to 4 times the measured value."}, "notes": ["The crystal is taken as perfectly ordered, and any mixing of its elements on one kind of site, as in a solid solution, would usually lower the conductivity, and greatly if their masses differ widely.", "Ra is taken as one isotope, and the defects that radioactive decay leaves in a real crystal, which lower its conductivity, are left out.", "Wavevectors q are in the reciprocal axes of the conventional cell.", "The vibrations are calculated without spin–orbit coupling, which can shift them with such heavy atoms.", "The remaining notes are on the crystal's structure and ground state.", "Nearly all the compounds of Ra from which the hull is built are copies of like elements' compounds, so a missing competing phase is likelier than usual.", "The gap in r²SCAN+rVV10 is typically 20 to 30% too narrow, by our tests.", "With spin–orbit coupling a gap in r²SCAN+rVV10 is usually too narrow, so it needn't be nearer the real one than the gap without."], "caution": "Some of these results are doubtful; see the notes after them.", "values": {"conductivity_W_per_m_K": null}, "structure": {"cell": {"a": 4.5, "c": 14.289}, "sites": [["Ra", "4e", 0, 0, 0.36], ["H", "4d", 0, 0.5, 0.25], ["Te", "2a", 0, 0, 0]], "relaxed_in": "r²SCAN+rVV10", "starting_structure": "a guess, made by putting other elements into another crystal's structure, with its cell estimated from like compounds, by learned potentials and a fit to DFT's volumes"}, "ground_state": {"method": "r²SCAN+rVV10", "program": "dft", "energy_above_hull_meV_per_atom": 0, "magnetic_order": "none"}, "notes_on_the_results": {"notes": ["The conductivity isn't settled, since in displacements as large as thermal motion's at 600 K the cubic forces are 30.4% of the harmonic ones, and we trust force constants of the lattice at rest only up to 30%. Its phonons' widths are on average 7.6% of their frequencies. The fitted force constants give no imaginary phonon.", "The solution itself came to 1.20 W/(m K), as a mean over directions. That and the figures below may be far off, and count as no values. In our tests, crystals that were too anharmonic mostly came out at 0.4 to 0.9 times their measured conductivities, but CuI at 4 times. The force constants were fitted to the forces in 102 randomly displaced supercells, with Born charges found by perturbation theory with r²SCAN.", "By direction, the solution came to 1.37 W/(m K) in the plane of a and b, and 0.86 along c.", "The heat capacity is 1.30 MJ/(m³ K). In displacements as large as classical thermal motion's, the cubic forces are 30% of the harmonic ones. The strongest bonds set that figure, which says little of a loosely held atom. Over all the modes, most of which carry little heat, the phonons' widths are on average 7.6% of their frequencies. Four-phonon collisions make 18% of the scattering of those that carry the heat.", "Half of the heat is carried by phonons below 42 cm⁻¹, and nine tenths below 80, in a spectrum that reaches 947 and whose widest gap runs from 106 to 672. Half is carried by free paths of over 7.4 nm, in modes that hold 3.8% of the heat capacity. Half is carried by phonons that are faster than 1.3 km/s, and half by those that live longer than 5.9 ps. These medians follow whichever modes still carry the heat, so more scattering can raise them.", "By frequency, in steps of 10 cm⁻¹ from zero, the shares of the heat are 6, 18, 10, 12, 12, 18, 9, 5, 4 and 1%, with 5% above 100. By branch, counted from the lowest at each wavevector, the first 6 carry 18, 26, 27, 11, 4 and 4%, and the other 9 together 11%.", "These are the 8 modes with the largest shares of the heat on this mesh of 2,890 wavevectors, each with its number of equivalent wavevectors, its frequency, speed and lifetime, and their joint share: branch 2 at q = (1/17, 1/17, 0), ×4, 12 cm⁻¹, 1.9 km/s, 180 ps, 3.8%; branch 3 at q = (0, 0, 1/5), ×2, 12 cm⁻¹, 2.5 km/s, 140 ps, 3.1%; branch 3 at q = (1/17, 0, 0), ×4, 13 cm⁻¹, 3.1 km/s, 50 ps, 3.1%; branch 1 at q = (1/17, 0, 1/5), ×8, 9 cm⁻¹, 1.5 km/s, 110 ps, 2.9%; branch 3 at q = (1/17, 0, 1/5), ×8, 18 cm⁻¹, 2.8 km/s, 12 ps, 1.2%; branch 3 at q = (2/17, 0, 0), ×4, 27 cm⁻¹, 3.0 km/s, 22 ps, 1.0%; branch 2 at q = (1/17, 1/17, 1/5), ×8, 14 cm⁻¹, 1.8 km/s, 25 ps, 0.9%; branch 3 at q = (2/17, 1/17, 1/5), ×16, 31 cm⁻¹, 2.7 km/s, 6.3 ps, 0.8%. The modes nearest Γ also stand for the longer waves that the mesh misses, so their shares, and those of the lowest frequencies, depend on the mesh. The four-phonon rates are sampled at random, so the lifetime and share of a mode that is scattered mostly that way can be far off.", "It would be 24% higher without four-phonon scattering, the same with one isotope of each element, and 3% lower by relaxation times, which treat every collision as resisting the flow. Tunnelling between modes gives 10% of it, or 0.12 W/(m K), which is left out of the shares of the heat above. Our own correction for the longest sound waves, which phono3py's mesh samples poorly, gives 7% of the conductivity. In grains of 100 nm, whose walls scatter every phonon, it is 1.00 W/(m K), or 83% as much. That includes 0.12 W/(m K) of tunnelling, which was calculated again with the walls' scattering added to the modes' widths. Of the heat in those grains, tunnelling aside, half is carried below 49 cm⁻¹ and nine tenths below 83, and the lowest three branches carry 64%. With tunnelling, the conductivity within such a grain is 1.16 W/(m K) along a, 1.16 along b and 0.67 along c. Tunnelling isn't calculated again for the mean values without four-phonon scattering and with one isotope of each element, but is held at 0.12 W/(m K).", "By the fitted force constants, the lowest optical mode at Γ is 59 cm⁻¹, moving the atoms mostly perpendicular to c, with 100% of its kinetic energy on Ra; and the lowest mode of the waves that double the cell, at the zone-boundary point q = (0, 0, 1), is 31 cm⁻¹, moving the atoms mostly perpendicular to c, with 100% of its kinetic energy on Ra. Under 40 cm⁻¹ the fit can be off by tens of cm⁻¹, and can hide a weak instability. A mode can be low because its atoms are heavy, so these shares needn't show which atom is held most loosely.", "At 600 K its phonons are strongly damped. Heat then also shifts their frequencies, which is left out, and can change the value by a third or more. Hydrogen's zero-point motion is large, and its effect on the force constants is left out. In our test, r²SCAN gave LiH 1.5 times its measured conductivity, and NaH 3 times a pressed pellet's.", "A separate calculation of its harmonic spectrum, by frozen waves, found no imaginary mode at its own wavevectors."]}, "run_times": {"this_property": ["Drawing of randomly displaced supercells: 1 s on 4 vCPUs (AMD EPYC).", "r²SCAN+rVV10 single point, 64 runs: from 17 s (25 atoms, 12 k-points) to 1.9 min (30 atoms, 2×2×2 k-mesh) on 16 vCPUs, summing to 50 min.", "r²SCAN+rVV10 single point, 42 runs: from 63 s (20 atoms, 12 k-points) to 2.8 min (25 atoms, 8 k-points) on 4 vCPUs (Intel Xeon), summing to 72 min.", "r²SCAN DFPT permittivity and Born charges with their ground state (5 atoms, 100 k-points, 240-point k-mesh for the field's response in a reduced basis, 1,152-point k-mesh for the sum of the electric susceptibility): 3.5 min on 4 vCPUs (Intel Xeon).", "phono3py and FourPhonon, phonon Boltzmann transport with three-phonon scattering and randomly sampled four-phonon processes, after a fit of force constants to given forces (5 atoms, 2,890 three-phonon q-points): 2.8 min on 16 vCPUs (AMD EPYC).", "Together these used 19 vCPU-hours."]}}